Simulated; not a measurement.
{"formula": "CoAuSe2", "space_group": "P6_3/mmc", "property": "Mössbauer parameters", "of": {"nucleus": "197Au"}, "method": {"name": "r²SCAN", "program": "dft", "known_error": "Those of linear gold(I) were 11 to 38% too small, and those of square-planar gold(III) up to 1.9 mm/s off, most of all where the measured one is near zero."}, "notes": ["Spin–orbit coupling is left out, which can move the gradients at and beside Au. In our tests it moved some heavy elements' by next to nothing, and Bi's in Bi₂Se₃ by over half."], "caution": "The crystal's structure or ground state is in some doubt; see the notes after the results.", "values": {"sites": {"Au": {"isomer_shift_mm_per_s": null, "quadrupole_splitting_mm_per_s": -4.34, "Vzz_1e21_V_per_m2": -40.9, "asymmetry": 0, "Vzz_axis": "along c (towards a neighbouring Se)"}}}, "structure": {"cell": {"a": 3.537, "c": 14.554}, "sites": [["Co", "2a", 0, 0, 0], ["Au", "2c", "1/3", "2/3", 0.25], ["Se", "4f", "1/3", "2/3", 0.0829]], "relaxed_in": "r²SCAN", "starting_structure": "a calculated one from the Alexandria database"}, "ground_state": {"method": "r²SCAN", "program": "dft", "energy_above_hull_meV_per_atom": 0, "magnetic_order": "none"}, "notes_on_the_results": {"notes": ["The parameters are for atoms at rest. Velocities are for the γ ray of 77.3 keV. The splitting has the sign of eQVzz, for the ground level's tabulated quadrupole moment Q of +547 mb (Stone, IAEA, INDC(NDS)-0833, 2021).", "At Au the isomer shift comes out as +1.74 mm/s.", "By Löwdin's projections in the DFT code, Au's d orbitals hold 9.71 electrons, and dxy + dx²−y² − (dxz + dyz)/2 − dz² is +0.21, with z along the axis of Vzz. These counts move charge from anions to cations, so they compare only between sites with like neighbours, and to about 0.03 electron. A positive imbalance makes Vzz more positive, but uneven p orbitals, which aren't counted, often outweigh it.", "The isomer shift is against a source in Pt, from the density at the nucleus by a straight line that is fitted to the measured shifts of 12 sites. It misses those by nearly a fifth of their range, so the shift isn't given as a value.", "The remaining notes are on the crystal's structure and ground state.", "The ground state's bands, in r²SCAN, touch or overlap only slightly, and that functional can close a real gap.", "Spin–orbit coupling takes the ground state's density of states at the Fermi level from 0.06 to 0.10 per eV per atom."]}, "run_times": {"this_property": ["r²SCAN single point with electric field gradients (8 atoms, 3,174 k-points): 86 s on 4 vCPUs (Intel Xeon).", "r²SCAN single point with electric field gradients on a coarser k-mesh as a check (8 atoms, 1,620 k-points): 27 s on 4 vCPUs (Intel Xeon).", "r²SCAN single point (8 atoms, 784 k-points): 31 s on 4 vCPUs (Intel Xeon).", "Together these used 9.6 vCPU-minutes."]}}